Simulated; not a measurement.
{"formula": "LaMnInS3", "space_group": "P2_1/m", "property": "magnetic ground state among collinear orders", "method": {"name": "r²SCAN+rVV10", "program": "dft", "known_error": "On insulators without a U in our tests, it told rightly whether a magnet has a net moment or is an antiferromagnet in 124 of 135, missed measured ordered moments by 0.4 μB on average, and gave an order to 9 of 22 that really have none. Its competing phases and elements may have used any of our builds. Put on one zero, their energies agreed within 0.13 meV per atom in nine of ten, but about one magnetic run in fifty ended in another state."}, "notes": ["The moments are spins alone, and a site's is that within a sphere whose radius is about 0.4 of its atom's shortest bond.", "Without a U, the gap in r²SCAN+rVV10 of a compound with moments on an open d shell can be several times too narrow."], "caution": "Some of these results are doubtful; see the notes after them.", "values": {"magnetic_order": "antiferromagnetic", "kind_of_order_is_decided_in_this_method": true, "net_moment_μB_per_formula_unit": 0.0, "site_moments_μB": {"Mn": [4.02, -4.02]}, "list_of_orders": [{"order": "spins opposed in all of the Mn–Mn pairs at 3.21 Å, all at 7.41 Å and all at 7.79 Å", "energy_meV_per_magnetic_atom": -136}, {"order": "the ground state's order (spins opposed in all of the Mn–Mn pairs at 3.21 Å, none at 7.41 Å and all at 7.79 Å)", "energy_meV_per_magnetic_atom": -135}, {"order": "spins opposed in all of the Mn–Mn pairs at 3.21 Å, all at 7.41 Å and none at 7.79 Å", "energy_meV_per_magnetic_atom": -134}, {"order": "spins opposed in all of the Mn–Mn pairs at 3.21 Å, none at 7.41 Å and none at 7.79 Å", "energy_meV_per_magnetic_atom": -133}, {"order": "parallel spins", "energy_meV_per_magnetic_atom": 0}]}, "structure": {"cell": {"a": 7.469, "b": 4.126, "c": 9.74, "beta": 99.37}, "sites": [["La", "2e", 0.2326, 0.25, 0.4197], ["Mn", "2e", 0.983, 0.25, 0.8862], ["In", "2e", 0.5755, 0.25, 0.1546], ["S", "2e", 0.039, 0.25, 0.655], ["S", "2e", 0.1834, 0.25, 0.0997], ["S", "2e", 0.5202, 0.25, 0.6581]], "relaxed_in": "r²SCAN+rVV10", "starting_structure": "a calculated one from the Open Quantum Materials Database"}, "ground_state": {"method": "r²SCAN+rVV10", "program": "dft", "energy_above_hull_meV_per_atom": 66}, "notes_on_the_results": {"notes": ["By their coarse meshes of k-points, the list's energies can be several meV off.", "Spins are opposed in all of the Mn–Mn pairs at 3.01 Å and in none at 4.13 Å. The spins form alternating (001) layers, 2.2 to 7.4 Å apart.", "This is the lowest state found from ten collinear starts. The list's distances and energies, per Mn, are from rougher runs with fewer k-points, on the structure relaxed from parallel spins. With the two compared states relaxed and with the full k-points, this state lies 177 meV per Mn below parallel spins. The order that is lowest in the list has no final run to set against this one, so the pattern of the opposed spins is in doubt. The list leaves out further states, from −115 up.", "By our own fit to the orders' energies, the couplings compete. So a non-collinear order, which this search leaves out, may be lower."]}}